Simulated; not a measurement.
{"formula": "Mg6Bi2PN", "space_group": "Fm-3m", "property": "electric field gradients and quadrupole couplings", "method": {"name": "r²SCAN", "program": "dft", "known_error": "In our tests on 74 crystals, 83 quadrupole couplings of various elements lay typically 10% from the measured ones, and within 25% four times in five, though small ones can be far off."}, "notes": ["The gradients are for atoms at rest. Vzz is the tensor's principal value of largest size. A coupling is the size of eQVzz/h, for the isotope's tabulated quadrupole moment Q (Stone, IAEA, INDC(NDS)-0833, 2021).", "Spin–orbit coupling is left out, which can move the gradients at and beside Bi. In our tests it moved some heavy elements' by next to nothing, and Bi's in Bi₂Se₃ by over half.", "The remaining notes are on the crystal's structure and ground state.", "The ground state's two gaps alone don't show whether spin–orbit coupling has inverted the bands.", "Without spin–orbit coupling, the gap in r²SCAN of a compound of Pb, Bi or Po can be far wider than the real one, as it is in PbTe and Bi₂Te₃.", "With spin–orbit coupling a gap in r²SCAN is usually too narrow, unless the bands are inverted, so it needn't be nearer the real one than the gap without."], "values": {"sites": {"Mg": {"Vzz_1e21_V_per_m2": -3.63, "asymmetry": 0.0, "Vzz_axis": "along ⟨100⟩ (towards a neighbouring N)", "isotope": "25Mg", "quadrupole_coupling_size_MHz": 17.5, "highest_NQR_line_MHz": 5.24}, "Bi": {"Vzz_1e21_V_per_m2": 0.0}, "P": {"Vzz_1e21_V_per_m2": 0.0}, "N": {"Vzz_1e21_V_per_m2": 0.0}}}, "structure": {"cell": {"a": 9.273}, "sites": [["Mg", "24e", 0.27, 0, 0], ["Bi", "8c", 0.25, 0.25, 0.25], ["P", "4a", 0, 0, 0], ["N", "4b", 0.5, 0.5, 0.5]], "relaxed_in": "r²SCAN", "starting_structure": "a calculated one from the Materials Project"}, "ground_state": {"method": "r²SCAN", "program": "dft", "energy_above_hull_meV_per_atom": 35, "magnetic_order": "none"}, "notes_on_the_results": {"notes": ["Among the atoms of Mg, Vzz lies along 3 different directions."]}, "run_times": {"this_property": ["r²SCAN single point with electric field gradients (10 atoms, 6×6×6 k-mesh): 5 s on 4 vCPUs (AMD EPYC)."]}}